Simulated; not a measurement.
{"formula": "Ti2Nb4Mo3", "space_group": "P-3m1", "property": "optical response and colour of a metal", "method": {"name": "r²SCAN", "program": "dft", "known_error": "In our tests on 21 metals, its reflectance near 633 nm missed the measured one by 4 percentage points in the median, but by 19 to 28 in copper, TiN and AuAl₂, and in an earlier test by 38 in VN."}, "notes": ["The spectrum is that of independent particles, without local fields or spin–orbit coupling. The free electrons' damping isn't calculated, but taken as 0.1 eV. The transitions between bands are smeared by 0.1 eV, and their lifetimes, which would smooth peaks and dips, are left out.", "A reflectance is a flat surface's at normal incidence, and the colour is that of its mirror reflection in daylight. They and ε are means over polarisations. The film is free-standing and has that mean ε, and the sunlight is AM1.5G. The sphere is far smaller than the wavelength, and a value for a range is a mean over photon energy.", "The lowest plasmon is taken as the first energy at which ε₁ rises through zero with an ε₂ under 2, or under 5 if that zero is sharp. The strongest peak of energy loss can lie far higher. Over 8 eV ε₁ often grazes zero, so the plasmon can be many eV wide, and another zero could have counted. Its energy hasn't been tested against measurement."], "structure": {"cell": {"a": 4.594, "c": 8.262}, "sites": [["Ti", "2d", "1/3", "2/3", 0.234], ["Nb", "2c", 0, 0, 0.334], ["Nb", "2d", "1/3", "2/3", 0.8911], ["Mo", "1a", 0, 0, 0], ["Mo", "2d", "1/3", "2/3", 0.5592]], "relaxed_in": "r²SCAN", "starting_structure": "a calculated one from the Alexandria database"}, "values": {"unscreened_plasma_energy_of_free_electrons_eV": 4.84, "polarisation_of_plasmon_and_onset": "none, as they are those of the mean ε", "lowest_plasmon_eV": 10.82, "interband_onset_eV": null, "reflectance_percent": {"450 nm": 58, "550 nm": 59, "633 nm": 59, "650 nm": 59}, "permittivity_at_633_nm": {"ε1": -2.3, "ε2": 24}, "interband_ε2": {"0.5 eV": 192, "0.75 eV": 76, "1 eV": 33, "1.25 eV": 22, "1.5 eV": 21, "2 eV": 24, "3 eV": 19, "5 eV": 17}, "plasmonic_quality_−ε1/ε2_at_633_nm": 0.09, "colour_CIELAB": {"L*": 81, "a*": 0, "b*": 1, "C*": 1}, "sunlight_absorbed_by_an_opaque_piece_percent": 32, "daylight_through_a_10_nm_film_percent": 17, "width_of_hyperbolic_range_eV": 0.0, "absorption_of_a_small_sphere_in_water_um2_per_um3": {"400 to 700 nm": 12, "700 to 1350 nm": 4.2}, "mean_interband_ε2_from_800_to_2500_nm": 55}, "ground_state": {"method": "r²SCAN", "program": "dft", "energy_above_hull_meV_per_atom": 54, "magnetic_order": "none"}, "notes_on_the_results": {"notes": ["The free electrons' plasma energy is 4.84 eV (4.9 across c and 4.8 along c). The mean ε₁ first rises through zero at 3.71 eV, but with an ε₂ of 17 that is too damped to count as a plasmon. The lowest zero that is sharp, or has little loss, is the plasmon at 10.82 eV.", "Up to 8 eV, the mean ε₂ of the transitions between bands has a local peak of 21 at 4.3 eV. It is already over 1 at 0.3 eV, the lowest energy that is looked at, so no onset is given. A clear window, in which it stays under 1 just above the plasmon, is looked for only where the plasmon lies under 5 eV.", "The absorption of a small sphere of it in water has no strong, clear peak between 0.5 and 5 eV, but rises to 27 μm² per μm³ by 5 eV. The sphere's plasmon needs ε₁ near −3.5 and a small ε₂.", "From 3.88 eV to 4.09 eV, ε₁ is negative for one polarisation and positive for another, and that is the widest of several such stretches. But to count as hyperbolic it has to be larger in size than ε₂ in both, and no such range is 0.05 eV wide. Within that stretch it comes nearest at 3.92 eV, where ε is 0.23 + 18i across c and −0.27 + 20i along c."]}, "run_times": {"this_property": ["r²SCAN single point with independent-particle optics (9 atoms, 450 k-points, 153 bands, k·p interpolation between the k-points): 1.7 min on 4 vCPUs (AMD EPYC)."]}}